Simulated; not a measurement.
{"series": "Responses to fields and strains: AlN with n Ca on cation sites and n Zr on cation sites, in a cell of 48 formula units, as a film at +3% strain", "what_changes": "the number n", "about": "These values are gathered from the members' own records, and the series may have further members that aren't given here. A pair of members is compared in the methods that have both. The methods disagree on it if two put it in opposite orders, each by more than any stated margin, and it's otherwise too close to tell if one is within that margin. Signs are counted likewise. A percentage is null where the mean size is within the margin. Agreement between methods doesn't show that they're right.", "quantities": [{"quantity": "the wurtzite phase's static permittivity along c", "methods_and_checks": ["DFT, for one domain at 0 K, from structures that the learned potential PET-MAD proposed. Each functional has its own relaxations. Against measurements, the static permittivity of stress-free cells in r²SCAN+rVV10 had errors of −35 to +15% (9 values) in AlN and its alloys."], "members": [{"member": "n = 0 (Al48N48)", "r²SCAN+rVV10": 9.77, "r²SCAN": 9.76, "PBEsol": 10.56, "LDA": 10.27}, {"member": "n = 4 (Al40Ca4Zr4N48)", "r²SCAN+rVV10": 12.38, "r²SCAN": 12.36, "PBEsol": 13.52, "LDA": 13.25}, {"member": "n = 8 (Al32Ca8Zr8N48)", "r²SCAN+rVV10": 14.3, "r²SCAN": 14.36, "PBEsol": 15.59, "LDA": 15.4}], "agreement": {"margin": 0.05, "all methods": {"on_each_member's_sign": {"agree": 3, "disagree": 0}, "on_each_pair's_order": {"agree": 3, "disagree": 0}}, "r²SCAN against r²SCAN+rVV10": {"on_each_member's_sign": {"agree": 3, "disagree": 0}, "on_each_pair's_order": {"agree": 3, "disagree": 0}, "mean_difference": 0.01, "mean_absolute_difference_as_percent_of_the_mean_size": 0.2, "mean_absolute_difference_in_changes_between_members_as_percent_of_their_mean_size": 1.8}, "PBEsol against r²SCAN+rVV10": {"on_each_member's_sign": {"agree": 3, "disagree": 0}, "on_each_pair's_order": {"agree": 3, "disagree": 0}, "mean_difference": 1.07, "mean_absolute_difference_as_percent_of_the_mean_size": 8.8, "mean_absolute_difference_in_changes_between_members_as_percent_of_their_mean_size": 11.0}, "LDA against r²SCAN+rVV10": {"on_each_member's_sign": {"agree": 3, "disagree": 0}, "on_each_pair's_order": {"agree": 3, "disagree": 0}, "mean_difference": 0.823, "mean_absolute_difference_as_percent_of_the_mean_size": 6.8, "mean_absolute_difference_in_changes_between_members_as_percent_of_their_mean_size": 13.2}}}, {"quantity": "the wurtzite phase's e33, in C/m²", "methods_and_checks": ["DFT, for one domain at 0 K, from structures that the learned potential PET-MAD proposed. Each functional has its own relaxations. Against measurements, the constants e of stress-free cells in r²SCAN+rVV10 had errors of −13 to +24% (14 values) in AlN and its alloys."], "members": [{"member": "n = 0 (Al48N48)", "r²SCAN+rVV10": 2.13, "r²SCAN": 2.08, "PBEsol": 2.25, "LDA": 2.32}, {"member": "n = 4 (Al40Ca4Zr4N48)", "r²SCAN+rVV10": 2.5, "r²SCAN": 2.42, "PBEsol": 2.72, "LDA": 2.83}, {"member": "n = 8 (Al32Ca8Zr8N48)", "r²SCAN+rVV10": 2.55, "r²SCAN": 2.42, "PBEsol": 2.8, "LDA": 3.0}], "agreement": {"margin": 0.015, "all methods": {"on_each_member's_sign": {"agree": 3, "disagree": 0}, "on_each_pair's_order": {"agree": 2, "disagree": 0, "too_close_to_tell": 1}}, "r²SCAN against r²SCAN+rVV10": {"on_each_member's_sign": {"agree": 3, "disagree": 0}, "on_each_pair's_order": {"agree": 2, "disagree": 0, "too_close_to_tell": 1}, "mean_difference": -0.0867, "mean_absolute_difference_as_percent_of_the_mean_size": 3.6, "mean_absolute_difference_in_changes_between_members_as_percent_of_their_mean_size": 19.0}, "PBEsol against r²SCAN+rVV10": {"on_each_member's_sign": {"agree": 3, "disagree": 0}, "on_each_pair's_order": {"agree": 3, "disagree": 0}, "mean_difference": 0.197, "mean_absolute_difference_as_percent_of_the_mean_size": 8.2, "mean_absolute_difference_in_changes_between_members_as_percent_of_their_mean_size": 31.0}, "LDA against r²SCAN+rVV10": {"on_each_member's_sign": {"agree": 3, "disagree": 0}, "on_each_pair's_order": {"agree": 3, "disagree": 0}, "mean_difference": 0.323, "mean_absolute_difference_as_percent_of_the_mean_size": 13.5, "mean_absolute_difference_in_changes_between_members_as_percent_of_their_mean_size": 61.9}}}, {"quantity": "the wurtzite phase's d33 with its plane clamped, in pm/V", "methods_and_checks": ["DFT, for one domain at 0 K, from structures that the learned potential PET-MAD proposed. Each functional has its own relaxations. Against measurements, the constants d of stress-free cells in r²SCAN+rVV10 had errors of −22 to +28% (9 values) in AlN and its alloys."], "members": [{"member": "n = 0 (Al48N48)", "r²SCAN+rVV10": 7.27, "r²SCAN": 7.08, "PBEsol": 8.55, "LDA": 8.44}, {"member": "n = 4 (Al40Ca4Zr4N48)", "r²SCAN+rVV10": 11.37, "r²SCAN": 10.93, "PBEsol": 14.12, "LDA": 14.22}, {"member": "n = 8 (Al32Ca8Zr8N48)", "r²SCAN+rVV10": 14.88, "r²SCAN": 14.0, "PBEsol": 18.9, "LDA": 19.74}], "agreement": {"margin": 0.05, "all methods": {"on_each_member's_sign": {"agree": 3, "disagree": 0}, "on_each_pair's_order": {"agree": 3, "disagree": 0}}, "r²SCAN against r²SCAN+rVV10": {"on_each_member's_sign": {"agree": 3, "disagree": 0}, "on_each_pair's_order": {"agree": 3, "disagree": 0}, "mean_difference": -0.503, "mean_absolute_difference_as_percent_of_the_mean_size": 4.5, "mean_absolute_difference_in_changes_between_members_as_percent_of_their_mean_size": 9.1}, "PBEsol against r²SCAN+rVV10": {"on_each_member's_sign": {"agree": 3, "disagree": 0}, "on_each_pair's_order": {"agree": 3, "disagree": 0}, "mean_difference": 2.68, "mean_absolute_difference_as_percent_of_the_mean_size": 24.0, "mean_absolute_difference_in_changes_between_members_as_percent_of_their_mean_size": 36.0}, "LDA against r²SCAN+rVV10": {"on_each_member's_sign": {"agree": 3, "disagree": 0}, "on_each_pair's_order": {"agree": 3, "disagree": 0}, "mean_difference": 2.96, "mean_absolute_difference_as_percent_of_the_mean_size": 26.5, "mean_absolute_difference_in_changes_between_members_as_percent_of_their_mean_size": 48.5}}}, {"quantity": "the wurtzite phase's thickness coupling kt², in %", "methods_and_checks": ["DFT, for one domain at 0 K, from structures that the learned potential PET-MAD proposed. Each functional has its own relaxations. Against measurements, the coupling of stress-free cells in r²SCAN+rVV10 had errors of −4 to +94% (7 values) in AlN and its alloys."], "members": [{"member": "n = 0 (Al48N48)", "r²SCAN+rVV10": 15.2, "r²SCAN": 14.6, "PBEsol": 17.1, "LDA": 17.7}, {"member": "n = 4 (Al40Ca4Zr4N48)", "r²SCAN+rVV10": 20.6, "r²SCAN": 19.5, "PBEsol": 24.3, "LDA": 25.5}, {"member": "n = 8 (Al32Ca8Zr8N48)", "r²SCAN+rVV10": 23.1, "r²SCAN": 21.0, "PBEsol": 27.7, "LDA": 30.3}], "agreement": {"margin": 0.15, "all methods": {"on_each_member's_sign": {"agree": 3, "disagree": 0}, "on_each_pair's_order": {"agree": 3, "disagree": 0}}, "r²SCAN against r²SCAN+rVV10": {"on_each_member's_sign": {"agree": 3, "disagree": 0}, "on_each_pair's_order": {"agree": 3, "disagree": 0}, "mean_difference": -1.27, "mean_absolute_difference_as_percent_of_the_mean_size": 6.5, "mean_absolute_difference_in_changes_between_members_as_percent_of_their_mean_size": 19.0}, "PBEsol against r²SCAN+rVV10": {"on_each_member's_sign": {"agree": 3, "disagree": 0}, "on_each_pair's_order": {"agree": 3, "disagree": 0}, "mean_difference": 3.4, "mean_absolute_difference_as_percent_of_the_mean_size": 17.3, "mean_absolute_difference_in_changes_between_members_as_percent_of_their_mean_size": 34.2}, "LDA against r²SCAN+rVV10": {"on_each_member's_sign": {"agree": 3, "disagree": 0}, "on_each_pair's_order": {"agree": 3, "disagree": 0}, "mean_difference": 4.87, "mean_absolute_difference_as_percent_of_the_mean_size": 24.8, "mean_absolute_difference_in_changes_between_members_as_percent_of_their_mean_size": 59.5}}}, {"quantity": "the wurtzite phase's C33, in GPa", "methods_and_checks": ["DFT, for one domain at 0 K, from structures that the learned potential PET-MAD proposed. Each functional has its own relaxations. Against measurements, the stiffness of stress-free cells in r²SCAN+rVV10 had errors of −16 to +14% (19 values) in AlN and its alloys."], "members": [{"member": "n = 0 (Al48N48)", "r²SCAN+rVV10": 293.0, "r²SCAN": 294.0, "PBEsol": 264.0, "LDA": 275.0}, {"member": "n = 4 (Al40Ca4Zr4N48)", "r²SCAN+rVV10": 220.0, "r²SCAN": 222.0, "PBEsol": 193.0, "LDA": 199.0}, {"member": "n = 8 (Al32Ca8Zr8N48)", "r²SCAN+rVV10": 171.0, "r²SCAN": 173.0, "PBEsol": 148.0, "LDA": 152.0}], "agreement": {"margin": 1.5, "all methods": {"on_each_member's_sign": {"agree": 3, "disagree": 0}, "on_each_pair's_order": {"agree": 3, "disagree": 0}}, "r²SCAN against r²SCAN+rVV10": {"on_each_member's_sign": {"agree": 3, "disagree": 0}, "on_each_pair's_order": {"agree": 3, "disagree": 0}, "mean_difference": 1.67, "mean_absolute_difference_as_percent_of_the_mean_size": 0.7, "mean_absolute_difference_in_changes_between_members_as_percent_of_their_mean_size": 0.8}, "PBEsol against r²SCAN+rVV10": {"on_each_member's_sign": {"agree": 3, "disagree": 0}, "on_each_pair's_order": {"agree": 3, "disagree": 0}, "mean_difference": -26.3, "mean_absolute_difference_as_percent_of_the_mean_size": 11.5, "mean_absolute_difference_in_changes_between_members_as_percent_of_their_mean_size": 4.9}, "LDA against r²SCAN+rVV10": {"on_each_member's_sign": {"agree": 3, "disagree": 0}, "on_each_pair's_order": {"agree": 3, "disagree": 0}, "mean_difference": -19.3, "mean_absolute_difference_as_percent_of_the_mean_size": 8.5, "mean_absolute_difference_in_changes_between_members_as_percent_of_their_mean_size": 2.5}}}]}